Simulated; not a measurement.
{"formula": "Na5Er4Si4O16F", "space_group": "I-4", "property": "refractive index and optical absorption", "method": {"name": "r²SCAN by independent particles, moved to HSE06's gap, without excitons, local fields, phonons or spin–orbit coupling", "program": "our DFT code", "known_error": "We have no test with 4f electrons held in the core, and in our tests on 54 other crystals with direct gaps over 1.2 eV, it missed the refractive index measured below the gap by 3% on average."}, "notes": ["The 4f electrons of Er are held in the core, so every transition from or to them is missing, and the real crystal can absorb light below these onsets.", "The onsets share the error of HSE06's gap. In our tests on 19 crystals other than halides to which it gave over 6 eV, HSE06 missed the measured gap, mostly an edge of absorption, by 0.65 eV on average, and was usually too narrow.", "The remaining notes are on the crystal's structure and ground state.", "Er is calculated as trivalent, with its 4f electrons held in the core, so their moment and levels are left out. Its PAW file is pslibrary's, regenerated with an added f projector that was set by agreement with VASP.", "The gap in r²SCAN is usually too narrow, but the 4f levels that are left out, above all Pr's and Tb's, can really lie inside a wide gap, and make the real one narrower still."], "structure": {"cell": {"a": 11.447, "c": 5.369}, "sites": [["Na", "2a", 0, 0, 0], ["Na", "8g", 0.0893, 0.3948, 0.4906], ["Er", "8g", 0.1151, 0.8185, 0.4755], ["Si", "8g", 0.1043, 0.2469, 0.9885], ["O", "8g", 0.0331, 0.2057, 0.7409], ["O", "8g", 0.0489, 0.1852, 0.2339], ["O", "8g", 0.1107, 0.3882, 0.0163], ["O", "8g", 0.2038, 0.7623, 0.071], ["F", "2b", 0, 0, 0.5]], "relaxed_in": "r²SCAN", "starting_structure": "a calculated one from the Materials Project"}, "values": {"refractive_index_at_long_wavelengths": 1.69, "electronic_permittivity": 2.86, "refractive_index_at_589_nm": 1.71, "refractive_index_at_589_nm_by_polarisation": {"across c": 1.71, "along c": 1.7}, "birefringence_at_long_wavelengths": 0.006, "birefringence_at_589_nm": 0.006, "abbe_number": 65, "onset_of_direct_absorption_at_1_per_μm_eV": 7.07, "onset_above_band_gap_eV": 0.34, "onset_of_direct_absorption_at_10_per_μm_eV": 7.88, "direct_absorption_at_589_nm_per_μm": 0, "efficiency_of_an_ideal_solar_cell_0.5_μm_thick_by_direct_absorption_percent": 0.0}, "ground_state": {"method": "r²SCAN", "program": "our DFT code", "energy_above_hull_meV_per_atom": 3, "magnetic_order_without_4f_moments": "none"}, "notes_on_the_results": {"notes": ["Every transition is moved up by 1.01 eV, which makes the least direct gap 6.79 eV, as in HSE06. The band gap in HSE06 is 6.73 eV, and without phonons nothing is absorbed between the two.", "The transition across r²SCAN's least direct gap, at Γ, is forbidden or nearly so: its Kane energy 2|p|²/m is under 0.01 eV. The first transition at that point whose mean Kane energy is 1 eV or more lies 0.35 eV higher.", "Some polarisation reaches 1 per μm at 6.87 eV, and at 7.18 eV all of them do, a spread of 0.31 eV. By axis, it is first reached at 7.18 eV across c and 6.87 eV along c.", "Up to 14 eV, the mean ε₂, smoothed, has a peak of 3.8 at 10.1 eV."]}, "run_times": {"this_property": ["Our DFT code, HSE06 single point with band energies (30 atoms, 24 k-points, bands at 1 k-point): 2.1 min on 16 vCPUs (AMD EPYC).", "Our DFT code, r²SCAN single point with independent-particle optics, 2 runs (30 atoms, 48 k-points): 72 s (1 k-point for the optics, 77 empty bands) and 30 min (106 empty bands) on 4 vCPUs (AMD EPYC).", "Together these used 2.6 vCPU-hours."]}}